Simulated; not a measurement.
{"formula": "Nd3AgSiSe7", "space_group": "P6_3", "property": "band gap", "method": {"name": "HSE06, without phonons or spin–orbit coupling", "program": "our DFT code", "known_error": "In our tests on 80 compounds of Cu or Ag, HSE06 missed the measured gap by 0.35 eV on average, and was usually too narrow."}, "notes": ["HSE06's band edges were sought on its k-mesh, at points where the ground state's bands lie at or near their edges, and where its own levels pointed to a narrower gap. So a place that symmetry doesn't fix is usually taken from those bands, and is only rough.", "Real 4f levels can lie within the gap, and absorb light below it.", "Coordinates of k are in the reciprocal axes of the conventional cell.", "The remaining notes are on the crystal's structure and ground state.", "Nd is calculated as trivalent, with its 4f electrons held in the core, so their moment and levels are left out. Its PAW file is pslibrary's, regenerated with an added f projector that was set by agreement with VASP."], "values": {"band_gap_eV": 2.16, "gap_type": "indirect", "valence_top_at": "near k = (0, 0, 0.25)", "conduction_bottom_at": "K", "least_direct_gap_eV": 2.38, "least_direct_gap_at": "near k = (0.33, 0.17, 0)"}, "structure": {"cell": {"a": 10.673, "c": 6.009}, "sites": [["Ag", "2a", 0, 0, 0], ["Nd", "6c", 0.127, 0.358, 0.0452], ["Si", "2b", "1/3", "2/3", 0.6351], ["Se", "2b", "1/3", "2/3", 0.2614], ["Se", "6c", 0.0956, 0.2703, 0.5295], ["Se", "6c", 0.1081, 0.5855, 0.7837]], "relaxed_in": "r²SCAN+rVV10", "starting_structure": "a calculated one from the Materials Project"}, "ground_state": {"method": "r²SCAN+rVV10", "program": "our DFT code", "energy_above_hull_meV_per_atom": 0, "band_gap_eV": 1.69, "magnetic_order_without_4f_moments": "none"}, "run_times": {"this_property": ["Our DFT code, HSE06 single point with band energies, 2 runs (24 atoms, 36 k-points): 3.8 min (bands at 1 k-point) and 5.2 min (bands at 3 k-points) on 32 vCPUs (AMD EPYC)."]}}